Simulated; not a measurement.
{"formula": "HoCu3Mn4O12", "space_group": "Im-3", "property": "band gap", "method": {"name": "HSE06, without phonons or spin–orbit coupling", "program": "our DFT code", "known_error": "In our tests HSE06 and r²SCAN disagreed on which magnets are half-metals, as on Co₂MnSi and Co₂FeSi, and we have no test of one spin's gap against measurement."}, "notes": ["HSE06 exaggerates a metal's splitting of the spins, and can make a half-metal of one that really has no such gap, or no moments.", "The calculation keeps the crystal's symmetry, so it could miss a gap that needs orbitals or charges to order, or atoms to pair.", "The remaining notes are on the crystal's structure and ground state.", "Ho is calculated as trivalent, with its 4f electrons held in the core, so their moment and levels are left out. Its PAW file is pslibrary's, regenerated with an added f projector that was set by agreement with VASP.", "r²SCAN binds monovalent Cu in oxides too weakly against divalent Cu and the metal, by about 0.1 eV for each Cu atom in our test against measurement. So it makes Cu₂O unstable against CuO and Cu, though the real one is stable.", "r²SCAN+U can choose the wrong magnetic order, or give one to a crystal that really has none."], "caution": "The crystal's structure or ground state is in some doubt; see the notes after the results.", "values": {"band_gap_eV": 0.0, "gap_of_one_spin_eV": 3.35, "sizes_of_the_largest_moments_within_atomic_spheres_μB": {"Mn": 2.9, "Cu": 0.72}}, "structure": {"cell": {"a": 7.247}, "sites": [["Ho", "2a", 0, 0, 0], ["Cu", "6b", 0, 0.5, 0.5], ["Mn", "8c", 0.25, 0.25, 0.25], ["O", "24g", 0, 0.1767, 0.2973]], "relaxed_in": "r²SCAN+U (U = 1.7 eV on Mn)", "starting_structure": "a calculated one from the Materials Project"}, "ground_state": {"method": "r²SCAN+U", "program": "our DFT code", "energy_above_hull_meV_per_atom": 12, "band_gap_eV": 0.0, "magnetic_order_without_4f_moments": "ferrimagnetic"}, "notes_on_the_results": {"notes": ["It is a half-metal in HSE06: the minority spin has a gap of 3.35 eV, with the Fermi level about 1.7 eV above the gap's lower edge.", "In r²SCAN+U it is a half-metal too.", "The remaining notes are on the crystal's structure and ground state.", "The crystal comes out as a metal with its U, which suits insulators: a U favours moments, and an order of charges or orbitals that would open a gap can be missed."]}, "run_times": {"this_property": ["Our DFT code, HSE06 single point with band energies, 2 runs (20 atoms, 5×5×5 k-mesh, bands at 4 k-points, spin-polarised): 5.7 to 7.1 min each on 16 vCPUs (AMD EPYC).", "Our DFT code, PBEsol+U single point, 6 runs (20 atoms, 3×3×3 k-mesh, spin-polarised): 9 to 20 s each on 4 vCPUs (AMD EPYC), summing to 92 s.", "Our DFT code, PBEsol+U search for the lowest filling of the orbitals (20 atoms, 3×3×3 k-mesh, spin-polarised, light settings): 8 s on 4 vCPUs (AMD EPYC).", "Together these used 3.5 vCPU-hours."]}}